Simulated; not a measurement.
{"formula": "Fe3B7O13Cl", "space_group": "R3c", "property": "magnetic ground state among collinear orders", "method": {"name": "r²SCAN+U (U = 2.5 eV on Fe)", "program": "dft", "known_error": "On oxides and halides with a U in our tests, it told rightly whether a magnet has a net moment or is an antiferromagnet in 158 of 184, missed measured ordered moments by 0.3 μB on average, and gave an order to 10 of 11 that really have none. Its competing phases and elements may have used any of our builds. Put on one zero, their energies agreed within 0.13 meV per atom in nine of ten, but about one magnetic run in fifty ended in another state."}, "notes": ["The moments are spins alone, and a site's is that within a sphere whose radius is about 0.4 of its atom's shortest bond.", "A label such as O3 counts that element's sites, in the structure's order.", "In our tests on oxides, the gap in r²SCAN with a U missed measured ones by 0.5 eV on average, and was about as often too wide as too narrow."], "caution": "Some of these results are doubtful; see the notes after them.", "structure": {"cell": {"a": 8.639, "c": 21.053}, "sites": [["Fe", "18b", 0.0381, 0.5184, 0], ["B", "6a", 0, 0, 0.1094], ["B", "18b", 0.0051, 0.501, 0.2558], ["B", "18b", 0.0997, 0.2023, 0.4773], ["O", "6a", 0, 0, 0.493], ["O", "18b", 0.0009, 0.1591, 0.612], ["O", "18b", 0.0231, 0.2246, 0.9185], ["O", "18b", 0.0303, 0.4443, 0.6943], ["O", "18b", 0.0752, 0.3786, 0.1354], ["Cl", "6a", 0, 0, 0.2738]], "relaxed_in": "r²SCAN+U (U = 2.5 eV on Fe)", "starting_structure": "a measured one from the Crystallography Open Database"}, "values": {"magnetic_order": "antiferromagnetic", "kind_of_order_is_decided_in_this_method": true, "net_moment_μB_per_formula_unit": 0.0, "site_moments_μB": {"Fe": [3.42, -3.42], "O3": [0.03, -0.03], "Cl": [0.07, -0.07]}, "list_of_orders": [{"order": "the ground state's order (spins opposed in none of the Fe–Fe pairs at 3.83 Å, all at 4.33 Å and all at 6.10 Å)", "energy_meV_per_magnetic_atom": -2.7}, {"order": "spins opposed in 2/3 of the Fe–Fe pairs at 3.83 Å, 1/3 at 4.33 Å and all at 6.10 Å", "energy_meV_per_magnetic_atom": -2.5}, {"order": "spins opposed in 1/3 of the Fe–Fe pairs at 3.83 Å, 2/3 at 4.33 Å and 2/3 at 6.10 Å", "energy_meV_per_magnetic_atom": -1.7}, {"order": "spins opposed in 2/3 of the Fe–Fe pairs at 3.83 Å, 1/3 at 4.33 Å and 5/9 at 6.10 Å", "energy_meV_per_magnetic_atom": -1.7}, {"order": "parallel spins", "energy_meV_per_magnetic_atom": 0}]}, "ground_state": {"method": "r²SCAN+U", "program": "dft", "energy_above_hull_meV_per_atom": 0}, "notes_on_the_results": {"notes": ["By their coarse meshes of k-points, the list's energies can be several meV off.", "Spins are parallel out to 3.83 Å, and opposed in all of the Fe–Fe pairs at 4.33 Å and in none at 4.81 Å. The spins form alternating (001) layers, 3.5 Å apart.", "This is the lowest state found from 15 collinear starts. The list's distances and energies, per Fe, are from rougher runs with fewer k-points, on the structure relaxed from parallel spins. With the full k-points, and relaxed only where that promised a gain, this state lies 2.7 meV per Fe below parallel spins. Relaxing this order promised next to no gain, so its structure is the one to which the parallel start relaxed. The list leaves out further states, from −1.7 up.", "The electrons with a U may settle in several states, and this is the lowest that a search found in this cell."]}}